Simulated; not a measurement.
{"formula": "LiPr2(CN2)2F3", "space_group": "C2/c", "property": "band gap", "method": {"name": "HSE06, without phonons or spin–orbit coupling", "program": "our DFT code", "known_error": "In our tests on ten ionic halides to which it gave 4 to 6 eV, HSE06 was 1.1 to 2.6 eV narrower than the measured band gap."}, "notes": ["HSE06's band edges were sought on its k-mesh, at points where the ground state's bands lie at or near their edges, and where its own levels pointed to a narrower gap. So a place that symmetry doesn't fix is usually taken from those bands, and is only rough.", "Real 4f levels can lie within the gap, and absorb light below it.", "Coordinates of k are in the reciprocal axes of the conventional cell.", "The remaining notes are on the crystal's structure and ground state.", "Pr is calculated as trivalent, with its 4f electrons held in the core, so their moment and levels are left out. Its PAW file is pslibrary's, regenerated with an added f projector that was set by agreement with VASP.", "Pr's filled 4f level can really lie above the anions' bands, and narrow the gap greatly. Pr₂O₃'s measured optical gap is 3.9 eV (quoted by Boust et al., arXiv:2110.00400), while in our test HSE06 gave 5.3 with Pr's 4f shell frozen."], "structure": {"cell": {"a": 11.631, "b": 6.591, "c": 8.531, "beta": 115.26}, "sites": [["Li", "4e", 0, 0.0947, 0.25], ["Pr", "8f", 0.2133, 0.4953, 0.3322], ["C", "8f", 0.0241, 0.2504, 0.9528], ["N", "8f", 0.086, 0.2017, 0.6331], ["N", "8f", 0.1364, 0.2997, 0.0362], ["F", "4e", 0, 0.3929, 0.25], ["F", "8f", 0.1862, 0.1227, 0.3654]], "relaxed_in": "r²SCAN", "starting_structure": "a calculated one from the Materials Project"}, "values": {"band_gap_eV": 4.96, "gap_type": "indirect", "valence_top_at": "zone-boundary point k = (1, 0, 0)", "conduction_bottom_at": "Γ", "least_direct_gap_eV": 5.09, "least_direct_gap_at": "near k = (0, 0.07, 0)"}, "ground_state": {"method": "r²SCAN", "program": "our DFT code", "energy_above_hull_meV_per_atom": 0, "band_gap_eV": 4.14, "magnetic_order_without_4f_moments": "none"}, "run_times": {"this_property": ["Our DFT code, HSE06 single point with band energies (24 atoms, 18 k-points, bands at 6 k-points): 2.0 min on 16 vCPUs (AMD EPYC)."]}}